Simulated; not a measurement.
{"material": "amorphous Sn₇₅In₁₆Zn₉ oxide", "nominal_atomic_percent": {"In": 5.65, "O": 64.66, "Sn": 26.5, "Zn": 3.18}, "how_its_cells_were_made": "The learned potential PET-MAD-S 1.6 cooled 6 melts of about 100 atoms (starting temperature 3300 to 3800 K) at 73 to 83 K/ps, with its pressure corrected to DFT's, to 45% of their starting temperature, and then to 300 K in a few ps. VASP, in r²SCAN+rVV10 without spin, then relaxed each glass's atoms and volume at 0 K. Springs kept the hot anions from pairing. So fast a quench leaves more disorder than a real glass has, and the composition may really crystallise or unmix.", "cell": "Number 5 of 6. One cell's values scatter about the glass's.", "atoms_in_the_cell": {"In": 4, "O": 62, "Sn": 26, "Zn": 4}, "structure": {"method": "A learned potential's quench, last relaxed in r²SCAN+rVV10 by our DFT code.", "cubic_cell_side_angstrom": 10.654, "positions_angstrom": {"In": [[5.29, 9.43, 3.43], [0.1, 5.79, 4.37], [9.29, 6.14, 7.72], [9.38, 10.61, 7.68]], "O": [[3.53, 4.09, 0.95], [7.68, 2.67, 2.08], [9.64, 5.8, 2.55], [1.56, 5.64, 10.45], [7.91, 1.52, 4.63], [4.89, 0.67, 4.33], [9.47, 6.8, 5.77], [0.61, 3.7, 8.31], [8.63, 8.44, 7.86], [6.56, 6.95, 6.43], [2.16, 1.58, 7.14], [1.17, 7.69, 4.39], [1.82, 4.76, 6.21], [9.32, 9.68, 5.42], [6.84, 10.48, 2.43], [6.95, 5.43, 1.94], [2.13, 8.8, 9.86], [7.29, 0.06, 7.4], [5.24, 6.42, 10.08], [5.33, 1.99, 8.72], [4.44, 7.51, 4.02], [0.53, 6.67, 8.34], [5.79, 8.41, 8.62], [5.91, 3.91, 0.07], [4.57, 5.35, 6.2], [7.91, 6.31, 9.3], [5.21, 1.4, 0.81], [9.36, 4.38, 10.59], [9.18, 8.71, 2.83], [10.49, 0.78, 9.27], [2.95, 1.22, 9.93], [2.53, 9.94, 4.83], [7.06, 8.0, 0.92], [6.85, 9.59, 4.91], [4.67, 0.12, 6.89], [9.71, 8.48, 10.51], [3.57, 9.36, 2.24], [7.22, 4.48, 4.75], [1.02, 7.9, 1.59], [9.71, 1.85, 6.68], [1.09, 2.8, 0.36], [6.13, 4.67, 8.15], [6.56, 2.55, 6.5], [9.18, 0.53, 1.57], [4.01, 2.87, 5.55], [10.08, 4.03, 5.3], [2.02, 5.49, 3.17], [2.99, 1.72, 2.38], [8.11, 2.24, 9.88], [4.85, 4.76, 3.34], [0.03, 0.05, 3.62], [3.52, 3.95, 8.64], [3.68, 6.91, 1.31], [7.25, 10.32, 9.98], [4.54, 9.8, 10.32], [1.27, 0.14, 1.25], [1.61, 2.11, 4.67], [0.67, 9.81, 7.24], [3.36, 6.83, 8.32], [0.24, 3.45, 2.67], [7.22, 7.29, 4.01], [8.64, 4.17, 7.77]], "Sn": [[8.35, 3.23, 5.93], [4.9, 3.42, 7.21], [0.75, 7.44, 10.2], [3.22, 1.0, 5.5], [2.65, 7.6, 2.94], [5.65, 10.59, 8.69], [5.33, 6.48, 7.94], [2.0, 5.23, 8.24], [6.33, 0.71, 5.75], [7.27, 1.11, 0.85], [1.6, 4.41, 1.41], [8.12, 7.04, 2.26], [0.7, 9.44, 5.29], [7.64, 8.29, 9.71], [0.79, 2.89, 6.38], [5.09, 5.41, 1.22], [1.06, 1.6, 2.75], [3.92, 7.93, 10.14], [10.22, 2.69, 9.76], [8.0, 8.19, 5.82], [8.53, 10.59, 3.57], [5.81, 6.01, 4.69], [4.24, 2.76, 10.23], [3.36, 0.28, 1.01], [10.43, 9.56, 1.49], [7.55, 4.23, 9.57]], "Zn": [[1.68, 0.36, 8.63], [3.2, 4.46, 4.69], [6.49, 3.56, 3.19], [9.07, 3.99, 1.89]]}}, "density": {"method": "The volume that VASP's r²SCAN+rVV10 gave after the learned potential's quench.", "known_error": "It was 4% from the measured density (root mean square) in 45 oxide glasses and dense films.", "g_per_cm3": 6.59}, "thermal_conductivity": {"method": "Calculated by the harmonic theory of Allen and Feldman, in r²SCAN+rVV10 without spin, by our plane-wave PAW DFT code. That relaxed the cell's atoms again at its volume, to 0.003 eV/Å, and found its force constants by perturbation theory, at 500 eV and Γ. They were interpolated to 4×4×4 wavevectors, with the long-ranged forces of the Born charges. A mode's diffusivity sums its couplings to the others by the heat flux, and we gave that sum's delta function a Gaussian's standard deviation of 1.1 meV, which is four spacings of the lower half of the modes. The modes have Bose–Einstein statistics, and the structure is frozen at every temperature. Anharmonicity, the long free paths of sound waves, any electrons' heat and a film's interfaces are left out.", "known_error": "It usually reads low, and it failed its check on films. For about 55 bulk oxide glasses at room temperature, it gave a median 0.8 of the measured value, and 0.65 to 1.1 for eight in ten. About a quarter of those were measured as diffusivities, which we multiplied by our own heat capacities. For 19 oxide and nitride films the median was 0.8 too, but that range was 0.5 to 1.6, and it predicted the changes between one laboratory's films no better than assuming none. In–Zn and In–Ga–Zn oxides read 0.45 to 0.75, and no oxide of Hf or Zr could be checked. Other temperatures are nearly unchecked, and the cold values can be much lower still, as Si₃N₄'s was at 100 K.", "at_300_k_w_per_m_k": 0.819, "along_x_y_and_z_at_300_k_w_per_m_k": [0.877, 0.825, 0.755], "by_temperature_w_per_m_k": {"100 K": 0.442, "150 K": 0.59, "200 K": 0.694, "250 K": 0.767, "300 K": 0.819, "400 K": 0.883, "500 K": 0.918, "600 K": 0.939}}, "dielectric_response": {"method": "Perturbation theory in r²SCAN+rVV10 by our DFT code, on a shifted 2×2×2 mesh, with the ions' part from the harmonic modes at Γ. One soft mode can dominate that part in a cell.", "known_error": "These weren't themselves checked against measurements. In 356 oxide cells both constants were a median 2% above those of a method in VASP, whose static constant erred by about 25% against measured oxides. That one was 1.6 to 1.8 times too high for five of nine films with much La or Zr, and only 0.4 to 0.6 of the four highest measured constants, those of Nb₂O₅, SrTa₂O₆, LaLuO₃ and a bismuth borate.", "electronic_dielectric_constant": 4.36, "static_dielectric_constant": 15.6, "mean_born_charges_e": {"In": 3.41, "O": -2.09, "Sn": 4.1, "Zn": 2.28}}, "run_times": ["r²SCAN+rVV10 relaxation, perturbation theory with a field and Allen–Feldman sums in our DFT code (96 atoms): 656 s on 16 vCPUs (AMD EPYC)."]}